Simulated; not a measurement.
{"material": "amorphous SiO₂/largely crystalline HfO₂ with an oxide layer of 75% Pa and 25% In", "family": "dipole layers between amorphous silica and largely crystalline hafnia", "design": {"dopant": "In", "codopant": "Pa", "share": 75}, "added_cations_1e14_per_cm2": {"In": 1.81, "Pa": 5.44}, "method": "Learned potentials made this structure. NEP89 quenched the two films, and PET-MAD relaxed them, and then, with every mass set to 25 u, melted the middle of the stack at 5000 K, held it at 3200 K for 4.5 ps, cooled it to 1400 K in 9 ps and then to 100 K, and relaxed it. r²SCAN at 500 eV (PAW, Γ point, dipole correction) then relaxed it for up to 12 steps, towards 0.12 eV/Å. Atoms tagged 0 stayed where the potentials put them, and those tagged 2 moved as one body. The undoped stacks' and crystalline oxides' values were calculated beforehand in the DFT code, with the same PAW files. A threshold shift is the vacuum step of a blank, which is the same stack with a layer of HfO₂, less this stack's.", "check_against_measurements": "This method missed its check: for six elements, differences between mean shifts were 0.32 V off, where 0.25 was allowed and predicting no change gives 0.44. That supports a large change's direction, and not its size. The other quantities are unchecked. No measured shift was compared for In. No measured shift was compared for Pa.", "limits": "There is no silicon channel, gate metal or fixed charge, and the layer was put at the interface by hand. The potentials have no explicit long-range electrostatics. PET-MAD's energies favour large dipoles more than r²SCAN's do, so it probably exaggerates differences between layers. The slab's free faces can set its gap. The melt's height is fixed by an assumed volume for each oxide, which the added thickness mostly repeats.", "note": "This is one small glass. Its step scatters from glass to glass by 0.6 to 1.2 V, depending on the layer, so only the mean of many is a prediction. A state's shares are as the DFT code divides it among the atoms, and another division would give other shares.", "zero_of_the_shifts": "The blank only adds HfO₂ to HfO₂, which should shift nothing, yet its vacuum step lies 0.26 ± 0.05 V from that of the stack with no layer, for an unknown cause. So the zero of these shifts is unsure by about that much, and those from the blank were mostly more negative than the measured ones. This layer's mean shift is negative from the blank and positive from the stack with no layer, so the calculation doesn't show which way it moves a threshold.", "threshold_shift_of_all_cells_V": {"mean": -0.176, "standard_error": 0.06, "cells": 127, "mean_from_the_stack_with_no_layer": 0.085}, "r2SCAN": {"vacuum_step_hafnia_less_silica_eV": -2.027, "slab_gap_eV": 2.821, "highest_filled_state_shares": {"O": 0.95, "Si": 0.03, "Hf": 0.0, "In": 0.01, "Pa": 0.01}, "lowest_empty_state_shares": {"O": 0.12, "Si": 0.0, "Hf": 0.01, "In": 0.0, "Pa": 0.87}, "threshold_shift_V": 1.231, "largest_force_left_eV_per_angstrom": 0.054, "dopants": {"In": {"effective_coordination_number": 4.74, "oxygen_bond_angstrom": 2.146, "share_of_its_oxygens_on_Si": 0.5, "share_of_its_oxygens_on_Hf": 0.7}, "Pa": {"effective_coordination_number": 5.58, "oxygen_bond_angstrom": 2.194, "share_of_its_oxygens_on_Si": 0.21, "share_of_its_oxygens_on_Hf": 0.69}}, "Si_O_Si_bridges": 39, "oxygens_on_one_Si": 18, "O_O_bonds": 0}, "structure_from_the_learned_potentials": {"cell_angstrom": [10.5, 10.5, 29.0], "elements": "O Si O O Si O O O Si O O O Si Si O O Si O O Si Si Si O O O O O O O Si Si O O Si O Si Si O Si O O O O O O O Si O O Si O Si O Si O Si O O O Si O O O Si O O Si Si O O O O O O Hf O O Hf O Hf O Hf O O Hf O O O O O O Hf O O Hf Hf O O Hf O Hf O O O O O O Hf Hf Hf O Hf O Hf Hf O Hf O O O O Hf O O O Hf Hf O O Hf O O O Hf O O Hf O O O Hf O O O O O In Pa Pa O O O O Pa Pa O O O O Pa O O O O Pa In O O O O", "tags": "11101001111001111000000001101101110011010000100011111010011010010000101122212222121121212211212111112211211111222112112211221221122212111222122111111111111111111111111111", "positions_angstrom": [[3.428, 6.181, 16.34], [0.295, 10.13, 10.701], [6.039, 6.273, 8.846], [5.727, 4.44, 7.105], [5.11, 6.06, 12.66], [9.86, 3.636, 5.706], [4.069, 10.345, 7.444], [7.714, 7.838, 10.313], [3.411, 2.246, 11.962], [7.024, 3.967, 9.593], [5.395, 10.08, 10.823], [3.89, 1.062, 5.102], [5.192, 7.603, 5.89], [7.72, 10.478, 13.684], [1.459, 5.675, 10.648], [3.58, 5.444, 9.153], [2.919, 5.01, 10.648], [2.062, 2.992, 5.454], [9.553, 6.292, 5.864], [6.739, 4.906, 8.263], [4.602, 10.347, 5.899], [10.162, 10.208, 6.332], [0.714, 2.523, 7.642], [4.682, 3.587, 5.018], [3.867, 2.398, 7.36], [0.366, 9.972, 12.299], [7.085, 5.401, 20.346], [0.279, 1.008, 5.534], [9.009, 2.448, 8.954], [8.496, 8.664, 9.18], [3.622, 2.554, 5.741], [5.935, 2.728, 19.331], [7.358, 9.472, 12.48], [7.436, 7.948, 11.909], [6.201, 0.14, 6.067], [4.479, 6.776, 8.734], [4.26, 7.315, 15.476], [2.713, 0.793, 12.083], [4.22, 1.172, 8.386], [3.277, 0.85, 9.623], [7.399, 4.626, 5.13], [4.439, 8.884, 5.192], [8.222, 4.952, 7.577], [5.248, 6.187, 5.095], [5.68, 1.49, 8.987], [1.017, 6.368, 7.571], [5.783, 4.693, 5.513], [9.318, 7.638, 8.199], [10.357, 2.924, 16.554], [9.162, 2.702, 13.016], [3.744, 7.912, 9.642], [5.86, 1.086, 10.557], [2.938, 8.705, 12.504], [8.778, 4.847, 6.03], [1.464, 9.169, 10.038], [7.301, 9.563, 6.569], [8.658, 9.953, 5.791], [5.044, 2.051, 11.638], [4.661, 6.655, 14.09], [10.303, 7.266, 6.955], [0.441, 1.152, 10.105], [10.142, 0.188, 7.886], [4.367, 7.405, 7.26], [8.081, 2.878, 10.205], [7.586, 9.566, 8.172], [0.325, 8.695, 6.301], [10.347, 1.604, 8.653], [0.586, 2.57, 6.026], [8.934, 3.338, 11.525], [6.732, 8.081, 6.167], [9.4, 9.581, 10.131], [6.007, 7.216, 12.014], [8.846, 9.633, 21.968], [5.346, 6.91, 22.167], [1.847, 8.385, 23.553], [8.826, 10.487, 18.128], [3.588, 1.989, 23.977], [0.093, 0.548, 22.447], [5.339, 4.381, 21.97], [0.093, 5.797, 22.454], [5.82, 0.228, 17.848], [5.348, 8.384, 23.558], [6.945, 8.204, 19.139], [3.625, 5.559, 20.408], [7.094, 0.546, 22.454], [6.369, 0.707, 14.317], [7.092, 1.986, 23.982], [3.696, 0.683, 20.275], [0.096, 9.68, 23.92], [1.844, 6.91, 22.165], [10.166, 8.247, 19.944], [1.471, 7.055, 16.353], [1.843, 1.661, 22.161], [8.486, 9.55, 14.811], [8.84, 3.133, 23.558], [1.728, 9.578, 13.709], [3.488, 9.515, 18.054], [2.975, 8.353, 15.363], [8.869, 4.58, 19.828], [2.397, 3.939, 15.902], [1.841, 3.132, 23.554], [7.099, 9.68, 23.93], [7.535, 2.625, 16.75], [8.718, 1.147, 13.162], [3.596, 7.24, 23.977], [1.648, 6.444, 18.337], [4.632, 2.187, 16.118], [8.5, 9.288, 19.726], [3.442, 9.659, 10.818], [1.884, 4.872, 19.683], [0.093, 1.986, 23.978], [3.594, 5.797, 22.452], [8.845, 6.911, 22.166], [4.184, 4.226, 16.792], [2.253, 1.639, 19.099], [8.843, 1.663, 22.165], [5.298, 4.506, 19.783], [3.004, 0.402, 14.706], [3.598, 9.683, 23.928], [0.097, 7.238, 23.981], [5.618, 4.375, 15.426], [9.792, 9.75, 16.471], [5.351, 9.631, 21.972], [5.344, 1.659, 22.168], [0.07, 5.536, 20.366], [8.847, 8.384, 23.555], [7.093, 5.796, 22.455], [1.04, 3.112, 19.47], [8.757, 2.716, 19.406], [3.593, 0.547, 22.451], [7.084, 4.429, 23.932], [1.85, 9.632, 21.967], [0.441, 8.283, 14.83], [5.34, 3.134, 23.556], [3.833, 5.756, 11.752], [5.459, 8.051, 16.28], [7.36, 1.694, 18.488], [8.835, 4.383, 21.973], [7.098, 7.236, 23.982], [1.841, 4.381, 21.971], [9.069, 7.345, 14.756], [0.086, 4.428, 23.928], [3.589, 4.432, 23.928], [3.566, 2.853, 13.494], [8.79, 8.025, 16.757], [8.536, 7.221, 12.865], [1.592, 7.198, 9.342], [1.483, 2.272, 15.238], [5.066, 9.569, 19.612], [2.384, 1.302, 17.174], [0.885, 8.781, 17.344], [3.475, 3.668, 18.683], [10.438, 5.906, 15.6], [5.784, 2.923, 14.015], [1.636, 8.623, 19.469], [7.733, 5.995, 15.483], [5.523, 5.402, 17.988], [0.138, 2.96, 13.618], [8.554, 5.338, 17.998], [8.826, 4.207, 16.108], [5.884, 4.641, 12.798], [7.379, 1.537, 10.812], [3.611, 8.256, 20.253], [7.14, 0.242, 20.271], [4.291, 0.115, 16.293], [6.994, 6.876, 17.368], [8.102, 3.443, 14.055], [2.878, 3.409, 10.949], [0.419, 0.432, 15.214], [0.998, 0.162, 19.613]]}, "structure_after_r2SCAN": {"cell_angstrom": [10.5, 10.5, 29.0], "elements": "O Si O O Si O O O Si O O O Si Si O O Si O O Si Si Si O O O O O O O Si Si O O Si O Si Si O Si O O O O O O O Si O O Si O Si O Si O Si O O O Si O O O Si O O Si Si O O O O O O Hf O O Hf O Hf O Hf O O Hf O O O O O O Hf O O Hf Hf O O Hf O Hf O O O O O O Hf Hf Hf O Hf O Hf Hf O Hf O O O O Hf O O O Hf Hf O O Hf O O O Hf O O Hf O O O Hf O O O O O In Pa Pa O O O O Pa Pa O O O O Pa O O O O Pa In O O O O", "tags": "11101001111001111000000001101101110011010000100011111010011010010000101122212222121121212211212111112211211111222112112211221221122212111222122111111111111111111111111111", "positions_angstrom": [[3.636, 6.388, 16.323], [0.306, 10.136, 10.674], [6.029, 6.261, 8.859], [5.727, 4.44, 7.105], [5.121, 6.14, 12.58], [9.86, 3.636, 5.706], [4.069, 10.345, 7.444], [7.696, 7.861, 10.272], [3.36, 2.297, 11.929], [7.03, 3.983, 9.597], [5.408, 10.133, 10.84], [3.89, 1.062, 5.102], [5.192, 7.603, 5.89], [7.842, 10.584, 13.588], [1.434, 5.717, 10.67], [3.541, 5.47, 9.135], [2.892, 5.056, 10.631], [2.062, 2.992, 5.454], [9.553, 6.292, 5.864], [6.739, 4.906, 8.263], [4.602, 10.347, 5.899], [10.162, 10.208, 6.332], [0.714, 2.523, 7.642], [4.682, 3.587, 5.018], [3.867, 2.398, 7.36], [0.399, 9.956, 12.265], [7.374, 5.636, 20.141], [0.279, 1.008, 5.534], [8.968, 2.392, 8.926], [8.507, 8.676, 9.16], [3.622, 2.554, 5.741], [6.201, 2.983, 19.088], [7.412, 9.564, 12.417], [7.474, 8.029, 11.863], [6.201, 0.14, 6.067], [4.479, 6.776, 8.734], [4.433, 7.478, 15.388], [2.641, 0.854, 12.098], [4.22, 1.172, 8.386], [3.279, 0.875, 9.635], [7.399, 4.626, 5.13], [4.439, 8.884, 5.192], [8.222, 4.952, 7.577], [5.248, 6.187, 5.095], [5.676, 1.51, 8.998], [1.017, 6.368, 7.571], [5.783, 4.693, 5.513], [9.318, 7.638, 8.199], [10.678, 3.169, 16.446], [9.202, 2.822, 12.95], [3.781, 7.931, 9.644], [5.85, 1.143, 10.572], [3.033, 8.763, 12.46], [8.778, 4.847, 6.03], [1.48, 9.191, 9.996], [7.301, 9.563, 6.569], [8.658, 9.953, 5.791], [4.992, 2.082, 11.654], [4.691, 6.719, 14.021], [10.303, 7.266, 6.955], [0.448, 1.167, 10.104], [10.142, 0.188, 7.886], [4.367, 7.405, 7.26], [8.105, 2.91, 10.183], [7.586, 9.566, 8.172], [0.325, 8.695, 6.301], [10.347, 1.604, 8.653], [0.586, 2.57, 6.026], [9.059, 3.388, 11.428], [6.732, 8.081, 6.167], [9.407, 9.586, 10.126], [6.042, 7.306, 11.998], [9.12, 9.901, 21.767], [5.62, 7.179, 21.966], [2.121, 8.653, 23.352], [9.071, 10.696, 17.938], [3.862, 2.257, 23.776], [0.367, 0.816, 22.246], [5.614, 4.649, 21.77], [0.367, 6.065, 22.253], [6.026, 0.438, 17.667], [5.623, 8.652, 23.357], [7.215, 8.439, 19.001], [3.906, 5.807, 20.21], [7.368, 0.815, 22.253], [6.503, 0.812, 14.242], [7.366, 2.254, 23.781], [3.967, 0.912, 20.084], [0.37, 9.948, 23.719], [2.118, 7.178, 21.964], [10.463, 8.507, 19.824], [1.664, 7.261, 16.269], [2.117, 1.929, 21.96], [8.657, 9.68, 14.692], [9.114, 3.401, 23.357], [1.875, 9.779, 13.598], [3.733, 9.732, 17.95], [3.166, 8.535, 15.286], [9.146, 4.766, 19.623], [2.607, 4.165, 15.849], [2.115, 3.4, 23.353], [7.374, 9.948, 23.729], [7.844, 2.79, 16.557], [8.857, 1.242, 13.068], [3.87, 7.508, 23.776], [1.891, 6.76, 18.266], [4.821, 2.386, 15.895], [8.789, 9.518, 19.547], [3.48, 9.645, 10.75], [2.142, 5.118, 19.538], [0.367, 2.254, 23.777], [3.868, 6.065, 22.251], [9.119, 7.179, 21.965], [4.416, 4.427, 16.672], [2.518, 1.907, 18.941], [9.117, 1.932, 21.964], [5.586, 4.75, 19.612], [3.235, 0.545, 14.63], [3.872, 9.951, 23.728], [0.372, 7.506, 23.78], [5.768, 4.574, 15.242], [10.039, 9.938, 16.297], [5.626, 9.899, 21.771], [5.618, 1.928, 21.967], [0.317, 5.772, 20.174], [9.121, 8.652, 23.354], [7.368, 6.064, 22.254], [1.288, 3.365, 19.309], [9.003, 2.886, 19.268], [3.868, 0.815, 22.25], [7.358, 4.697, 23.731], [2.124, 9.9, 21.766], [0.61, 8.514, 14.787], [5.614, 3.403, 23.356], [3.816, 5.834, 11.709], [5.675, 8.237, 16.1], [7.628, 1.902, 18.302], [9.109, 4.651, 21.773], [7.372, 7.505, 23.782], [2.115, 4.65, 21.77], [9.278, 7.525, 14.619], [0.36, 4.697, 23.727], [3.863, 4.7, 23.728], [3.476, 2.966, 13.435], [9.02, 8.194, 16.642], [8.628, 7.339, 12.773], [1.556, 7.214, 9.329], [1.75, 2.494, 15.118], [5.352, 9.762, 19.46], [2.674, 1.518, 17.029], [1.117, 9.021, 17.242], [3.73, 3.87, 18.568], [10.675, 6.099, 15.453], [5.834, 3.049, 13.92], [1.916, 8.918, 19.34], [7.993, 6.123, 15.318], [5.779, 5.633, 17.816], [0.068, 3.224, 13.734], [8.805, 5.446, 17.774], [9.115, 4.348, 15.854], [5.866, 4.698, 12.65], [7.343, 1.646, 10.884], [3.897, 8.5, 20.137], [7.38, 0.452, 20.07], [4.535, 0.245, 16.137], [7.276, 7.043, 17.211], [8.05, 3.535, 13.887], [2.851, 3.452, 10.904], [0.644, 0.659, 15.077], [1.23, 0.446, 19.474]]}, "run_times": ["melt and quench of 2 cells with the learned potential PET-MAD, 64 runs (170 atoms): 4,447 to 6,312 s each on 4 vCPUs (AMD EPYC).", "r²SCAN relaxation, 128 runs (170 atoms): 335 to 3,341 s each on 16 vCPUs (AMD EPYC, Intel Xeon).", "HSE06 single point, 4 runs (170 atoms): 583 to 734 s each on 16 vCPUs (AMD EPYC)."]}